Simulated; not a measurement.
{"formula": "FeRh2Al8", "space_group": "Immm", "property": "orbital make-up of the electronic states", "method": {"name": "r²SCAN, with Löwdin's projections of the states", "program": "our DFT code", "known_error": "In our tests on 61 crystals, our DFT code and VASP agreed within 0.05 eV on a centre and 1 point on a share nine times in ten, but another choice of orbitals often changes a share by 10 to 60% of itself, and typically moves a centre by 0.1 eV, or by 0.3 for an early metal's d and 0.7 for a metal's p."}, "notes": ["Our DFT code projects the states on free atoms' orbitals, made orthogonal by Löwdin's method, and our own script averages over energy, so counts and shares are approximate.", "A shell's centre is the mean energy of the middle 80% of its filled states, over all its element's atoms, and its marks are the means around their 10% and 90% points. Its count includes its share of the bonds, so a formally empty shell has one too.", "Energies are from the Fermi level, and states are counted down to −12 eV, or −17 for Al 3p. A shell may have gaps between its marks, so its centre is a mean and needn't be a level. Weight in a distant band can pull a mark far out, and the centre too.", "Densities of states are of both spins, and are converged to about 5%, except beside narrow peaks and in dips. Those at the Fermi level are averaged over about 0.1 eV, so beside a steep edge they take in its tail.", "The rest of the states lies in shells that aren't named, such as most elements' outer s, or in no orbital, as between the atoms. Most metals' empty p shells aren't projected on, so their neighbours' counts and shares take in part of that weight.", "The remaining notes are on the crystal's structure and ground state.", "r²SCAN puts the magnetic metals Cr, Fe and Co too low in energy beside many of their compounds, so one that has been made can seem unstable, most of all where that element is among its competing phases.", "r²SCAN can give a metal moments that are too large, or that the real one lacks, and can choose the wrong order."], "values": {"filled_shells": {"Fe 3d": {"electrons_per_atom": 7.0, "centre_eV": -2.23, "lower_mark_eV": -4.0, "upper_mark_eV": -0.8}, "Rh 4d": {"electrons_per_atom": 8.5, "centre_eV": -3.58, "lower_mark_eV": -5.6, "upper_mark_eV": -1.8}, "Al 3p": {"electrons_per_atom": 2.2, "centre_eV": -4.41, "lower_mark_eV": -8.6, "upper_mark_eV": -1.1}}, "states_at_the_fermi_level_per_eV_per_atom": 0.17, "mean_states_per_eV_per_atom_in_ranges_from_the_fermi_level": {"−1.5 to 0 eV": 0.37, "−0.3 to 0 eV": 0.24, "0 to 0.3 eV": 0.18, "0 to 1.5 eV": 0.33}, "shares_at_the_fermi_level_percent": {"Al 3p": 49, "Fe 3d": 21, "Rh 4d": 14, "the rest": 16}, "states_at_the_fermi_level_per_eV_per_atom_of_its_element": {"Fe 3d": 0.39, "Rh 4d": 0.13, "Al 3p": 0.12}}, "structure": {"cell": {"a": 4.033, "b": 7.398, "c": 10.746}, "sites": [["Fe", "2a", 0, 0, 0], ["Rh", "4i", 0, 0, 0.2973], ["Al", "4h", 0, 0.1822, 0.5], ["Al", "4j", 0.5, 0, 0.1358], ["Al", "8l", 0, 0.2789, 0.1579]], "relaxed_in": "r²SCAN", "starting_structure": "a calculated one from the Alexandria database"}, "ground_state": {"method": "r²SCAN", "program": "our DFT code", "energy_above_hull_meV_per_atom": 43, "magnetic_order": "antiferromagnetic"}, "notes_on_the_results": {"notes": ["Within 1.5 eV of the Fermi level the density of states, per eV and atom and averaged over about 0.1 eV, is highest (0.71) at +1.35 eV. Within 1.5 eV of the Fermi level it is lowest (0.16) at +0.05 eV."]}, "run_times": {"this_property": ["Our DFT code, r²SCAN single point with density of states (22 atoms, 180 k-points, 1,089-point k-mesh for the density of states, spin-polarised): 73 s on 16 vCPUs (AMD EPYC)."]}}